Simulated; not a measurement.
{"formula": "NiO2", "space_group": "R-3m", "property": "lattice thermal conductivity", "of": {"temperature_K": 300}, "method": {"name": "the phonons' Boltzmann equation with three-phonon, four-phonon and isotope scattering, and wave-like tunnelling between branches, on forces from r²SCAN+U+rVV10", "program": "The DFT code, phono3py 4.13 and FourPhonon 1.3, with our own scripts for the force constants", "known_error": "In our test of r²SCAN+rVV10 near 300 K on 14 crystals of layers or chains, and none of molecules, it was typically a factor of 1.4 from the measured value, and mostly too high."}, "notes": ["The conductivity is a mean over directions, for the perfect lattice as it is at 0 K, whether or not that survives to this temperature.", "The force constants were fitted to the forces in 96 randomly displaced supercells, with Born charges found by perturbation theory with r²SCAN+U.", "Across weak bonds the value is the least sure: in three layered crystals, other random supercells moved it by 11 to 24%, and the ratio of the best direction to the worst by up to 37%.", "The strongest bonds set the cubic forces' share, which says little of a loosely held atom.", "The carriers' medians are weighted by the heat that each mode carries, and that of the free path needn't be the product of the other two. These medians follow whichever modes still carry the heat, so more scattering can raise them.", "The carriers' speed along a direction is only its part that way, and the figures that name no direction are of the mean.", "Branches are counted from the lowest at each wavevector.", "The phonons' mesh has 5,415 wavevectors, and a listed mode's share of the heat is that of all its equivalent wavevectors together. The modes nearest Γ also stand for the longer waves that the mesh misses, so their shares, and those of the lowest frequencies, depend on the mesh.", "The grains' walls are taken to scatter every phonon. The values by axis within one grain include tunnelling.", "Wavevectors q are in the reciprocal axes of the conventional cell.", "The remaining notes are on the crystal's structure and ground state.", "In a compound of low-spin Fe, Co or Ni without moments, the gap in r²SCAN+U+rVV10 can be too wide as well as too narrow."], "caution": "Some of these results are doubtful; see the notes after them.", "values": {"conductivity_W_per_m_K": 280, "conductivity_by_axis_W_per_m_K": {"a": 410, "b": 410, "c": 5.7}, "isotopically_pure_conductivity_W_per_m_K": 340, "conductivity_in_100_nm_grains_W_per_m_K": 95, "conductivity_by_axis_within_one_100_nm_grain_W_per_m_K": {"a": 140, "b": 140, "c": 2.3}, "frequency_below_which_heat_is_carried_in_100_nm_grains_cm-1": {"50%": 213, "90%": 383}, "percent_of_heat_by_the_lowest_three_branches_in_100_nm_grains": 94, "lattice_thermal_diffusivity_mm2_per_s": 100, "isochoric_heat_capacity_MJ_per_m3_K": 2.76, "heat_carriers": {"median_free_path_nm": 200, "median_speed_km_per_s": 5.4, "median_lifetime_ps": 28, "percent_of_heat_capacity_that_carries_half_the_heat": 7.3}, "heat_carriers_along_the_best_direction": {"median_speed_km_per_s": 4.6, "median_lifetime_ps": 28, "percent_of_heat_capacity_that_carries_half_the_heat": 4.5}, "heat_carriers_along_the_worst_direction": {"median_speed_km_per_s": 1.8, "median_lifetime_ps": 33, "percent_of_heat_capacity_that_carries_half_the_heat": 0.23}, "frequency_below_which_heat_is_carried_cm-1": {"50%": 167, "90%": 320}, "percent_of_heat_by_frequency_cm-1": {"0 to 50": 5, "50 to 100": 15, "100 to 150": 22, "150 to 200": 21, "200 to 250": 16, "250 to 300": 10, "300 to 350": 5, "350 to 400": 3, "over 400": 4}, "percent_of_heat_by_branch": {"1": 25, "2": 36, "3": 36, "4": 1, "5": 1, "6": 0, "7 to 9": 1}, "modes_that_carry_the_most_heat": [{"branch": 3, "at": "q = (1/19, 0, 0)", "equivalent_wavevectors": 6, "frequency_cm-1": 64, "speed_km_per_s": 8.7, "lifetime_ps": 190, "percent_of_heat": 2.2}, {"branch": 3, "at": "q = (0, 1/19, 1/5)", "equivalent_wavevectors": 6, "frequency_cm-1": 65, "speed_km_per_s": 8.6, "lifetime_ps": 180, "percent_of_heat": 1.6}, {"branch": 3, "at": "q = (1/19, 0, 1/5)", "equivalent_wavevectors": 6, "frequency_cm-1": 64, "speed_km_per_s": 8.6, "lifetime_ps": 160, "percent_of_heat": 1.5}, {"branch": 3, "at": "q = (1/19, 1/19, 1/5)", "equivalent_wavevectors": 12, "frequency_cm-1": 110, "speed_km_per_s": 8.5, "lifetime_ps": 71, "percent_of_heat": 1.0}, {"branch": 2, "at": "q = (1/19, 0, 0)", "equivalent_wavevectors": 6, "frequency_cm-1": 40, "speed_km_per_s": 5.5, "lifetime_ps": 190, "percent_of_heat": 0.9}, {"branch": 3, "at": "q = (0, 1/19, 2/5)", "equivalent_wavevectors": 6, "frequency_cm-1": 66, "speed_km_per_s": 8.4, "lifetime_ps": 130, "percent_of_heat": 0.9}, {"branch": 3, "at": "q = (1/19, 1/19, 2/5)", "equivalent_wavevectors": 12, "frequency_cm-1": 111, "speed_km_per_s": 8.4, "lifetime_ps": 65, "percent_of_heat": 0.8}, {"branch": 3, "at": "q = (1/19, 0, 2/5)", "equivalent_wavevectors": 6, "frequency_cm-1": 65, "speed_km_per_s": 8.4, "lifetime_ps": 120, "percent_of_heat": 0.8}], "heat_capacity_weighted_anharmonic_linewidth_percent_of_frequency": 0.17, "cubic_forces_at_classical_thermal_displacements_percent_of_harmonic": 12, "four_phonon_percent_of_heat_carrying_phonons_scattering": 3, "tunnelling_percent_of_conductivity": 0}, "structure": {"cell": {"a": 2.769, "c": 13.164}, "sites": [["Ni", "3a", 0, 0, 0], ["O", "6c", 0, 0, 0.2616]], "relaxed_in": "r²SCAN+U+rVV10 (U = 2.4 eV on Ni)", "starting_structure": "a calculated one from the Alexandria database"}, "ground_state": {"method": "r²SCAN+U+rVV10", "program": "dft", "energy_above_hull_meV_per_atom": 156, "magnetic_order": "none"}, "notes_on_the_results": {"notes": ["The conductivity would be 8% higher without four-phonon scattering, and 27% lower in the relaxation-time approximation.", "Our own correction for the longest sound waves, which phono3py's mesh samples poorly, gives 4% of the conductivity.", "By the fitted force constants, the lowest optical mode at Γ is 544 cm⁻¹, moving the atoms mostly perpendicular to c, with 100% of its kinetic energy on O; and the lowest mode of the waves that double the cell, at q = (0, 0, 3/2), is 36 cm⁻¹, moving the atoms mostly perpendicular to c, with 65% of its kinetic energy on Ni and 35% on O. Under 40 cm⁻¹ the fit can be off by tens of cm⁻¹, and can hide a weak instability. A mode can be low because its atoms are heavy, so these shares needn't show which atom is held most loosely.", "A separate calculation of its harmonic spectrum, by frozen waves, found no imaginary mode at its own wavevectors."]}, "run_times": {"this_property": ["Drawing of randomly displaced supercells: 1 s on 4 vCPUs (Intel Xeon).", "r²SCAN+U+rVV10 single point, 24 runs: from 8 s (24 atoms, 36 k-points) to 17 s (30 atoms, 60 k-points) on 16 vCPUs (AMD EPYC), summing to 4.4 min.", "r²SCAN+U+rVV10 single point, 76 runs: from 9 s (18 atoms, 3×3×3 k-mesh) to 24 s (27 atoms, 24 k-points) on 4 vCPUs (AMD EPYC), summing to 21 min.", "r²SCAN+U DFPT permittivity and Born charges with their ground state (3 atoms, 500 k-points, 600-point k-mesh for the field's response in a reduced basis, 2,048-point k-mesh for the sum of the electric susceptibility): 51 s on 4 vCPUs (AMD EPYC).", "phono3py and FourPhonon, phonon Boltzmann transport with three-phonon scattering and randomly sampled four-phonon processes, after a fit of force constants to given forces (3 atoms, 5,415 three-phonon q-points): 4.9 min on 16 vCPUs (AMD EPYC).", "Together these used 3.9 vCPU-hours."]}}